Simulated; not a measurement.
{"formula": "Y6PdSe3S2", "space_group": "C2/m", "property": "relaxed structure and formation energy", "method": {"name": "r²SCAN", "program": "dft", "known_error": "On compounds other than oxides and halides in our tests, it missed measured formation enthalpies by 0.06 eV per atom and volumes by 1.6% on average. Its competing phases and elements may have used any of our builds. Put on one zero, their energies agreed within 0.13 meV per atom in nine of ten, but about one magnetic run in fifty ended in another state."}, "notes": ["A learned potential took the relaxation's first steps, and DFT finished it. No distortion of lower symmetry was looked for, except any that an order of spins or orbitals brings, so the crystal may be unstable against one.", "The hull is built from a list of measured and predicted phases of these elements, in the same method. Most of those were relaxed by a learned potential and then loosely by DFT, which in a few left the potential's cell as it was.", "In our tests the cohesive energies of 22 transition metals missed by 0.4 eV per atom on average, and a compound carries its elements' errors in proportion.", "The states at the Fermi level are averaged over about 0.1 eV.", "A label such as Y1 counts that element's sites, in the structure's order.", "Our list of phases has no other structure of this formula, so none was compared."], "values": {"formation_energy_eV_per_atom": -1.912, "energy_above_hull_meV_per_atom": 17, "cohesive_energy_eV_per_atom": 5.44, "band_gap_eV": 0.0, "states_at_fermi_level_per_eV_per_atom": 0.41, "unenhanced_sommerfeld_coefficient_mJ_per_K2_per_mol_of_atoms": 0.97, "density_g_per_cm3": 5.61, "volume_Å3_per_atom": 23.2, "magnetic_order": "none", "dimensions_of_bonding": 3, "is_polar": false, "nearest_neighbours_Å": {"Y–S": 2.76, "Y–Pd": 2.77, "Y–Se": 2.86}, "neighbours": {"Y1": "2 S at 2.79 Å, 1 Pd at 2.84 Å and 3 Se (1 at 2.86 and 2 at 2.94 Å)", "Y2": "3 S at 2.76 Å and 3 Se (2 at 2.90 and 1 at 2.93 Å) [YS₃Se₃ octahedron]", "Y3": "2 Pd at 2.77 Å, 1 S at 2.85 Å and 3 Se (2 at 2.92 and 1 at 2.96 Å)", "Pd": "6 Y (4 at 2.77 and 2 at 2.84 Å) [octahedron]", "Se1 and Se2": "6 Y at 2.86 to 2.96 Å", "S": "6 Y (3 at 2.76, 2 at 2.79 and 1 at 2.85 Å)"}, "shortest_distances_of_other_pairs_Å": {"Y–Y": 3.85, "Pd–Pd": 3.97}, "lowest_mixture_of_other_formulas": [{"formula": "Y6PdSe5", "space_group": "C2/m", "share_of_atoms": 0.467, "formation_energy_eV_per_atom": -1.854, "structure_is_from": "Alexandria"}, {"formula": "Y4SeS3", "space_group": "P6_3/mmc", "share_of_atoms": 0.444, "formation_energy_eV_per_atom": -2.21, "structure_is_from": "Alexandria"}, {"formula": "YPd", "space_group": "Cmcm", "share_of_atoms": 0.089, "formation_energy_eV_per_atom": -0.921, "structure_is_from": "the Materials Project"}], "energy_above_that_mixture_meV_per_atom": 17}, "structure": {"cell": {"a": 17.702, "b": 3.974, "c": 8.148, "beta": 103.7}, "sites": [["Y", "4i", 0.1652, 0, 0.0951], ["Y", "4i", 0.1704, 0, 0.5724], ["Y", "4i", 0.4966, 0, 0.7606], ["Pd", "2a", 0, 0, 0], ["Se", "2c", 0, 0, 0.5], ["Se", "4i", 0.3316, 0, 0.169], ["S", "4i", 0.3311, 0, 0.6633]], "relaxed_in": "r²SCAN", "before_relaxation": {"source": "a calculated one from the Alexandria database", "space_group": "C2/m", "cell": {"a": 17.728, "b": 3.976, "c": 8.199, "beta": 103.65}, "sites": [["Y", "4i", 0.1663, 0, 0.0972], ["Y", "4i", 0.171, 0, 0.5719], ["Y", "4i", 0.4961, 0, 0.7571], ["Pd", "2a", 0, 0, 0], ["Se", "2c", 0, 0, 0.5], ["Se", "4i", 0.3327, 0, 0.1684], ["S", "4i", 0.3318, 0, 0.6638]]}}, "notes_on_the_results": {"notes": ["Through its 3 Se and 2 S, Y1 shares edges with 8 Y, and corners with 9 Y (Y–S/Se–Y 87 to 179°). Through its 3 Se and 3 S, Y2 shares edges with 12 Y, and corners with 6 Y (Y–S/Se–Y 179 to 180°). Through its 3 Se and 1 S, Y3 shares edges with 5 Y, and corners with 10 Y (Y–S/Se–Y 86 to 180°). That count leaves out Pd.", "The formation energy is relative to hcp Y (ferromagnetic in r²SCAN, unlike the real metal; the moments lower that metal by about 40 meV per Y atom), fcc Pd (ferromagnetic in r²SCAN, unlike the real metal; the moments lower that metal by about 10 meV per Pd atom), trigonal Se and orthorhombic S₈.", "No lower state came from starting with parallel or opposed spins."]}, "run_times": {"relaxation_and_ground_state": ["The learned potential PET-MAD, first guess at the structure, which DFT may not use (12 atoms): 12 s on 4 vCPUs (AMD EPYC).", "r²SCAN single point, 4 runs (12 atoms): from 14 s (144 k-points, light settings) to 31 s (36 k-points, spin-polarised) on 4 vCPUs (AMD EPYC), summing to 81 s.", "r²SCAN single point, 9 runs: from 9 s (12 atoms, 135 k-points, spin-polarised, light settings) to 36 s (24 atoms, 72 k-points, spin-polarised, light settings) on 16 vCPUs (AMD EPYC), summing to 2.6 min.", "r²SCAN relaxation (12 atoms, 160 k-points, 5 steps): 15 s on 16 vCPUs (AMD EPYC).", "r²SCAN single point with band energies (12 atoms, 160 k-points, bands at 225 k-points): 17 s on 16 vCPUs (AMD EPYC).", "Together these used 56 vCPU-minutes."]}}